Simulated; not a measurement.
{"material": "CaMg₂ on GaN(0001)", "family": "contacts to nitride semiconductors", "design": {"semiconductor": "GaN", "face": "(0001)", "contact": "CaMg2"}, "name": "CaMg₂ on GaN(0001)", "semiconductor": "GaN", "semiconductor_face": "(0001)", "contact": "CaMg2", "contact_structure": "relaxed from COD 4313238", "contact_space_group": "P6_3/mmc", "spin": "none, so any magnetic order is left out", "terminating_element": null, "segregated_element": null, "method": "Periodic cells of alternating semiconductor and contact, each with two interfaces and its own orientation of the contact, which takes the strain. The learned potential PET-MAD chose each cell's endings and arrangement. Our DFT code then relaxed all but the semiconductor's middle in r²SCAN (PAW, 480 eV). A barrier joins r²SCAN's Fermi level to the bulk's HSE06 band edges through the electrostatic potential in that middle, with spin–orbit coupling in the valence edge. It is the named face's, and the interface energy is the mean of that face's and the opposite one's. The interface energy is against the bulk semiconductor and the strained contact, whose strain energy is the learned potential's, at the chemical potentials given, which are in the middle of any range that is left free, and against the pure element for any added atoms. That with no reservoir has each cell at the potentials that favour it least, of those that the two crystals allow. A relaxation has settled once its forces are under 0.12 eV/Å and the next step promises under 0.03 eV, or once they are under 0.35 eV/Å and two steps have gained under 0.03 eV.", "check_against_measurements": {"summary": "This method failed its comparison with measurements on such contacts. Against published electron barriers of 13 contacts on GaN and AlN, it was 1.16 eV off (root mean square), though studies of n-type and p-type layers differ by more than that among themselves. Within one study, the difference between two contacts was 1.00 eV off, which is worse than the 0.42 eV of predicting none. AlGaN₂, BN, most compounds and interface energies are unchecked. That comparison came before the search was made to favour stoichiometric faces, and a rerun of most of its cases was still worse than predicting none. The calculated gaps of GaN and AlN are 3.15 and 5.61 eV, against a measured 3.43 (Liu et al., MRS Proceedings) and 6.02 (Physical Review B 82, 075208, 2010). So these values are this method's, and aren't known to be a real contact's.", "properties": {}}, "notes": ["with one cell, the barrier is that of the arrangement found, and another search could give a different one", "on this polar face the barrier is rough, as the potential's slope in the semiconductor's middle is followed in a straight line to the face", "every interface is clean and at 0 K; the search lets the outer 3 to 4 Å of each crystal mix, which for a reactive metal can take up most or all of the contact, as that may be only 11 Å thick", "the search is short and can miss the lowest arrangement, and the barriers have no image lowering or band bending", "the k-mesh is shifted to leave out the zone's centre, so states at a band's very edge aren't sampled; a negative barrier means that the Fermi level lies in the band, and its size is rough", "VASP supplied the band edges' small steps from the k-mesh to the true extrema, and the spin–orbit shift", "in choosing the cells, any more or less N than a stoichiometric face has was priced at whichever end of the semiconductor's range of chemical potentials favours it least", "the search could add or remove outer atoms, so the element that meets the contact needn't be the one that usually ends this face"], "electron_barrier_eV": 0.74, "hole_barrier_eV": 2.42, "hse06_band_gap_eV": 3.15, "interface_energy_J_per_m2": 0.7, "interface_energy_with_no_reservoir_J_per_m2": 1.07, "values_are": "means over the cells", "cells_without_a_result": 0, "barrier_standard_error_eV": 0.27, "barrier_standard_error_is": "from the 0.27 eV by which such a contact's cells usually scatter", "chemical_potentials_against_the_elements_eV": {"Ga": -0.65, "N": -0.65, "Ca": -0.2, "Mg": -0.1}, "cells": [{"contact_face": "(0001)", "contact_strains_percent": [2.4, 2.4], "area_angstrom2": 35.2, "formula": "Ca6Ga35Mg9N37", "electron_barrier_eV": 0.74, "hole_barrier_eV": 2.42, "interface_energy_J_per_m2": 0.7, "rough_electron_barrier_at_the_opposite_face_eV": 1.37, "depth_of_the_deepest_atom_whose_bonding_differs_from_the_bulks_angstrom": 5.2, "k_mesh": [6, 6, 1], "largest_force_eV_per_angstrom": 0.113, "relaxation_settled": true, "thickest_mixed_layer_angstrom": 1.5, "contact_atoms": 15, "contact_atoms_over_3.6_angstrom_from_the_semiconductors": 7, "structure_from_the_learned_potential": {"lattice_angstrom": [[6.377, 0.0, 0.0], [-3.188, 5.523, 0.0], [3.844, -0.749, 35.783]], "species": ["Mg", "Mg", "Mg", "N", "Ca", "Mg", "Ca", "N", "N", "N", "N", "Ga", "Ga", "Ga", "Ga", "N", "N", "N", "N", "Ga", "Ga", "Ga", "Ga", "N", "N", "N", "N", "Ga", "Ga", "Ga", "Ga", "N", "N", "N", "N", "Ga", "Ga", "Ga", "Ga", "N", "N", "N", "N", "Ga", "Ga", "Ga", "Ga", "N", "N", "N", "N", "Ga", "Ga", "Ga", "Ga", "N", "N", "N", "N", "Ga", "Ga", "Ga", "Ga", "N", "Ga", "Ga", "N", "N", "N", "Ga", "Ga", "N", "N", "Ga", "Ga", "Ga", "N", "N", "Ca", "Mg", "Ca", "Mg", "Mg", "Mg", "Ca", "Mg", "Ca"], "cartesian_positions_angstrom": [[-0.372, 2.393, -15.251], [1.224, 5.142, -15.25], [2.835, 2.642, -15.077], [2.374, 4.276, -13.826], [-1.99, 4.622, -12.751], [1.279, 3.064, -12.638], [4.792, 0.843, -12.346], [4.779, 2.769, -10.81], [0.011, 5.506, -10.789], [0.012, 0.002, -10.751], [1.579, 2.766, -10.672], [3.169, 1.852, -10.092], [0.006, 1.848, -10.051], [1.608, 4.59, -10.023], [-1.565, 4.598, -10.01], [3.191, 1.84, -8.121], [-0.004, 1.842, -8.097], [-1.587, 4.602, -8.081], [1.599, 4.605, -8.084], [1.597, 2.758, -7.467], [4.779, 2.755, -7.461], [3.196, 0.01, -7.458], [0.002, 0.006, -7.457], [0.002, 0.001, -5.505], [4.782, 2.76, -5.508], [0.002, 5.525, -5.506], [1.596, 2.76, -5.512], [1.596, 4.602, -4.872], [3.189, 1.842, -4.869], [-1.592, 4.602, -4.872], [0.002, 1.842, -4.871], [1.594, 4.602, -2.917], [3.188, 1.841, -2.917], [-1.594, 4.602, -2.917], [0.0, 1.841, -2.917], [0.0, 0.0, -2.277], [4.783, 2.761, -2.277], [0.0, 5.522, -2.277], [1.594, 2.761, -2.277], [0.0, 0.0, -0.32], [4.783, 2.761, -0.32], [0.0, 5.522, -0.32], [1.594, 2.761, -0.32], [1.594, 4.602, 0.32], [3.188, 1.841, 0.32], [-1.594, 4.602, 0.32], [0.0, 1.841, 0.32], [1.594, 4.602, 2.277], [3.188, 1.841, 2.277], [-1.594, 4.602, 2.277], [0.0, 1.841, 2.277], [0.0, 0.0, 2.917], [4.783, 2.761, 2.917], [0.0, 5.522, 2.917], [1.594, 2.761, 2.917], [-0.006, 0.052, 4.935], [4.704, 2.775, 4.818], [0.05, 5.494, 4.966], [1.613, 2.741, 4.918], [1.66, 4.547, 5.613], [3.188, 1.821, 5.617], [-1.595, 4.612, 5.208], [-0.045, 1.952, 5.625], [1.883, 4.477, 7.613], [0.313, -0.173, 8.207], [-1.024, 2.565, 7.767], [3.462, 1.746, 7.594], [-1.276, 4.395, 8.498], [0.338, 1.603, 8.821], [2.015, 2.687, 8.499], [3.585, -0.039, 8.405], [2.263, 2.838, 10.444], [3.822, 0.056, 10.351], [0.619, 1.77, 10.741], [-1.054, 4.633, 10.643], [3.817, 1.872, 10.784], [-0.962, 2.794, 11.292], [0.92, 0.145, 11.677], [2.078, 4.596, 11.925], [5.184, 2.724, 13.316], [1.818, 0.736, 13.706], [5.069, 0.756, 15.598], [3.448, 3.564, 15.624], [0.349, 3.586, 15.66], [1.88, 0.801, 17.521], [5.068, 2.596, 18.078], [1.915, 4.5, 18.865]]}, "structure_relaxed_in_r2scan": {"lattice_angstrom": [[6.377, 0.0, 0.0], [-3.188, 5.523, 0.0], [3.431, -0.727, 35.847]], "species": ["Mg", "Mg", "Mg", "N", "Ca", "Mg", "Ca", "N", "N", "N", "N", "Ga", "Ga", "Ga", "Ga", "N", "N", "N", "N", "Ga", "Ga", "Ga", "Ga", "N", "N", "N", "N", "Ga", "Ga", "Ga", "Ga", "N", "N", "N", "N", "Ga", "Ga", "Ga", "Ga", "N", "N", "N", "N", "Ga", "Ga", "Ga", "Ga", "N", "N", "N", "N", "Ga", "Ga", "Ga", "Ga", "N", "N", "N", "N", "Ga", "Ga", "Ga", "Ga", "N", "Ga", "Ga", "N", "N", "N", "Ga", "Ga", "N", "N", "Ga", "Ga", "Ga", "N", "N", "Ca", "Mg", "Ca", "Mg", "Mg", "Mg", "Ca", "Mg", "Ca"], "cartesian_positions_angstrom": [[-0.403, 2.456, -15.287], [1.261, 5.19, -15.261], [2.867, 2.663, -15.042], [2.354, 4.262, -13.813], [-2.017, 4.587, -12.734], [1.224, 3.089, -12.641], [4.776, 0.837, -12.358], [4.772, 2.771, -10.804], [0.006, 5.503, -10.789], [0.009, 0.003, -10.747], [1.57, 2.767, -10.683], [3.159, 1.851, -10.099], [-0.004, 1.849, -10.054], [1.602, 4.589, -10.031], [-1.568, 4.6, -10.01], [3.186, 1.839, -8.119], [-0.008, 1.841, -8.093], [-1.59, 4.6, -8.079], [1.596, 4.604, -8.083], [1.593, 2.757, -7.47], [4.775, 2.752, -7.464], [3.193, 0.008, -7.46], [-0.001, 0.004, -7.459], [-0.002, 0.002, -5.504], [4.777, 2.762, -5.506], [-0.002, 5.526, -5.505], [1.591, 2.762, -5.51], [1.592, 4.603, -4.874], [3.184, 1.843, -4.871], [-1.597, 4.603, -4.874], [-0.003, 1.843, -4.874], [1.594, 4.602, -2.917], [3.188, 1.841, -2.917], [-1.594, 4.602, -2.917], [0.0, 1.841, -2.917], [0.0, 0.0, -2.277], [4.783, 2.761, -2.277], [0.0, 5.522, -2.277], [1.594, 2.761, -2.277], [0.0, 0.0, -0.32], [4.783, 2.761, -0.32], [0.0, 5.522, -0.32], [1.594, 2.761, -0.32], [1.594, 4.602, 0.32], [3.188, 1.841, 0.32], [-1.594, 4.602, 0.32], [0.0, 1.841, 0.32], [1.594, 4.602, 2.277], [3.188, 1.841, 2.277], [-1.594, 4.602, 2.277], [0.0, 1.841, 2.277], [0.0, 0.0, 2.917], [4.783, 2.761, 2.917], [0.0, 5.522, 2.917], [1.594, 2.761, 2.917], [0.018, -0.013, 4.893], [4.721, 2.798, 4.823], [0.048, 5.52, 4.906], [1.581, 2.739, 4.891], [1.626, 4.562, 5.541], [3.179, 1.842, 5.541], [-1.547, 4.611, 5.483], [-0.059, 1.857, 5.542], [1.756, 4.56, 7.55], [0.181, 0.025, 7.919], [-1.156, 2.561, 7.642], [3.366, 1.836, 7.539], [-1.4, 4.563, 7.548], [0.229, 1.725, 8.776], [1.933, 2.807, 8.456], [3.389, 0.01, 8.241], [2.107, 2.971, 10.396], [3.495, 0.105, 10.191], [0.441, 1.934, 10.677], [-1.232, 4.781, 10.905], [3.551, 1.902, 10.911], [-1.164, 2.916, 11.216], [0.667, 0.326, 11.698], [1.856, 4.723, 11.842], [4.847, 2.663, 13.26], [1.53, 0.888, 13.757], [4.67, 0.827, 15.626], [3.083, 3.664, 15.627], [-0.041, 3.682, 15.641], [1.532, 0.875, 17.589], [4.676, 2.703, 18.114], [1.546, 4.595, 18.934]]}}], "notes_on_the_results": {"notes": ["the search could add or remove atoms at the chemical potentials given, as if from a reservoir, and the interface energy includes what that gained; had the two crystals been their only source, with pure elements left over, the same cells would give 1.07 J/m², or less if those elements reacted in turn"]}, "run_times": ["structure search with the learned potential PET-MAD (87 atoms): 647 s on 16 vCPUs (AMD EPYC).", "r²SCAN relaxation in our DFT code (87 atoms): 133 s on 16 vCPUs (AMD EPYC).", "r²SCAN single point in our DFT code (87 atoms): 246 s on 16 vCPUs (AMD EPYC)."]}